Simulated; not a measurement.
{"formula": "MgGaSn", "space_group": "I4mm", "property": "Bader charges", "method": {"name": "r²SCAN, with Bader's analysis of the density", "program": "our DFT code", "known_error": "In our tests on over 100 crystals, our DFT code's and VASP's mean charges of an element differed by 0.01 e in the median, and by about 0.3 e at most, in perchlorates, where our DFT code's match a calculation with all the electrons."}, "notes": ["A Bader charge is not an oxidation state: in a salt it's usually smaller, and in an alloy it also counts how the atoms share the space.", "Our own script averages the atoms' charges, and gives any maximum of the density on a bond between two like atoms of a non-metal or metalloid to those atoms.", "Electrons between the atoms, as in an electride, count as an atom's unless the density has a maximum there.", "The values leave out spin–orbit coupling.", "The remaining notes are on the crystal's structure and ground state.", "r²SCAN puts grey tin, the reference for Sn, about 0.1 eV per atom too far below white tin, the metal (against the real difference in Mehl et al., arXiv:2010.07168). So a metal's formation energy can be about 0.1 eV too high for each Sn atom, as our fit to measured intermetallics also finds, with a wide scatter. That changes its energy above the hull only where elemental Sn is a competing phase."], "caution": "The crystal's structure or ground state is in some doubt; see the notes after the results.", "values": {"mean_charges_e": {"Mg": 1.45, "Ga": -0.81, "Sn": -0.63}, "mean_basin_volumes_Å3": {"Mg": 7.9, "Ga": 26.4, "Sn": 30.9}}, "structure": {"cell": {"a": 3.278, "c": 12.139}, "sites": [["Mg", "2a", 0, 0, 0], ["Ga", "2a", 0, 0, 0.3507], ["Sn", "2a", 0, 0, 0.6826]], "relaxed_in": "r²SCAN", "starting_structure": "a calculated one from the Alexandria database"}, "ground_state": {"method": "r²SCAN", "program": "our DFT code", "energy_above_hull_meV_per_atom": 182, "magnetic_order": "none"}, "notes_on_the_results": {"notes": ["The remaining notes are on the crystal's structure and ground state.", "Another structure of this formula, one built by analogy with a form of CaGaSn, in space group P6_3/mmc, lies 74 meV per atom below the crystal."]}, "run_times": {"this_property": ["Our DFT code, r²SCAN single point with Bader charges (3 atoms, 3,087 k-points): 13 s on 4 vCPUs (AMD EPYC)."]}}